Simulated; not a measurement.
{"material": "amorphous SiO₂/largely crystalline HfO₂ with an oxide layer of Bi", "family": "dipole layers between amorphous silica and largely crystalline hafnia", "design": {"dopant": "Bi", "codopant": null, "share": 50}, "added_cations_1e14_per_cm2": {"Bi": 7.26}, "method": "Learned potentials made this structure. NEP89 quenched the two films, and PET-MAD relaxed them, and then, with every mass set to 25 u, melted the middle of the stack at 5000 K, held it at 3200 K for 4.5 ps, cooled it to 1400 K in 9 ps and then to 100 K, and relaxed it. r²SCAN at 500 eV (PAW, Γ point, dipole correction) then relaxed it for up to 12 steps, towards 0.12 eV/Å. Atoms tagged 0 stayed where the potentials put them, and those tagged 2 moved as one body. The undoped stacks' and crystalline oxides' values were calculated beforehand in the DFT code, with the same PAW files. A threshold shift is the vacuum step of a blank, which is the same stack with a layer of HfO₂, less this stack's.", "check_against_measurements": "This method missed its check: for six elements, differences between mean shifts were 0.32 V off, where 0.25 was allowed and predicting no change gives 0.44. That supports a large change's direction, and not its size. The other quantities are unchecked. No measured shift was compared for Bi.", "limits": "There is no silicon channel, gate metal or fixed charge, and the layer was put at the interface by hand. The potentials have no explicit long-range electrostatics. PET-MAD's energies favour large dipoles more than r²SCAN's do, so it probably exaggerates differences between layers. The slab's free faces can set its gap. The melt's height is fixed by an assumed volume for each oxide, which the added thickness mostly repeats.", "note": "This is one small glass. Its step scatters from glass to glass by 0.6 to 1.2 V, depending on the layer, so only the mean of many is a prediction. A state's shares are as the DFT code divides it among the atoms, and another division would give other shares.", "zero_of_the_shifts": "The blank only adds HfO₂ to HfO₂, which should shift nothing, yet its vacuum step lies 0.26 ± 0.05 V from that of the stack with no layer, for an unknown cause. So the zero of these shifts is unsure by about that much, and those from the blank were mostly more negative than the measured ones.", "threshold_shift_of_all_cells_V": {"mean": -0.673, "standard_error": 0.064, "cells": 128, "mean_from_the_stack_with_no_layer": -0.408}, "r2SCAN": {"vacuum_step_hafnia_less_silica_eV": -1.206, "slab_gap_eV": 3.468, "highest_filled_state_shares": {"Si": 0.0, "O": 0.83, "Hf": 0.03, "Bi": 0.14}, "lowest_empty_state_shares": {"Si": 0.0, "O": 0.42, "Hf": 0.04, "Bi": 0.53}, "threshold_shift_V": -0.186, "largest_force_left_eV_per_angstrom": 0.106, "dopants": {"Bi": {"effective_coordination_number": 3.57, "oxygen_bond_angstrom": 2.171, "share_of_its_oxygens_on_Si": 0.3, "share_of_its_oxygens_on_Hf": 0.61}}, "Si_O_Si_bridges": 45, "oxygens_on_one_Si": 6, "O_O_bonds": 0}, "structure_from_the_learned_potentials": {"cell_angstrom": [10.5, 10.5, 30.0], "elements": "Si O O O O O O O O O Si Si O Si O O O O O Si O O Si Si Si O O Si O O O O O Si Si Si Si O O O Si O Si O O Si O Si O O O O O O O Si Si O O Si O Si Si O O Si O O O O O Si Hf Hf O Hf Hf O O O Hf O Hf O O O O O O O O O O O Hf Hf O O O O O O O O O O O Hf O O O Hf O Hf Hf O Hf O O Hf O Hf Hf O O Hf O O Hf O O Hf Hf O Hf O O O Hf O Hf O O Hf Bi Bi O O Bi Bi Bi O O Bi O Bi O Bi O O O O O O", "tags": "01001000000011111010000110011010001111010101011010101011001001100001111011121212221222222221112211222112122112121211121212221112211121211112122111111111111111111111", "positions_angstrom": [[1.001, 0.464, 6.363], [0.867, 9.296, 10.163], [0.733, 9.462, 5.736], [10.414, 1.648, 6.022], [3.744, 7.773, 14.308], [9.079, 9.995, 8.7], [3.467, 5.588, 7.575], [7.79, 6.24, 5.375], [2.524, 7.428, 5.75], [0.857, 7.606, 7.688], [3.625, 1.691, 6.827], [9.263, 5.832, 5.958], [8.78, 1.305, 12.394], [3.976, 8.934, 13.242], [6.175, 1.526, 12.355], [5.265, 4.246, 10.936], [7.017, 6.227, 11.917], [1.061, 4.887, 7.925], [0.416, 10.352, 12.506], [0.24, 6.236, 8.318], [2.949, 3.075, 7.314], [9.174, 3.035, 8.055], [0.988, 7.881, 6.086], [8.051, 5.082, 11.518], [1.748, 3.615, 12.654], [4.939, 6.402, 5.427], [7.831, 2.153, 5.997], [10.31, 1.232, 11.88], [0.299, 6.375, 9.907], [4.55, 7.909, 7.507], [4.65, 1.92, 10.097], [6.599, 3.22, 8.055], [0.977, 0.293, 7.969], [2.572, 4.368, 8.188], [7.526, 2.174, 11.826], [0.08, 10.404, 9.25], [0.394, 6.171, 11.505], [7.252, 9.136, 10.572], [10.41, 6.859, 5.365], [5.215, 8.422, 12.247], [3.802, 6.824, 6.542], [7.723, 2.273, 10.222], [9.294, 2.764, 6.431], [8.089, 4.741, 9.911], [5.089, 1.95, 6.159], [5.687, 8.698, 10.753], [2.926, 4.043, 9.697], [7.906, 3.385, 9.032], [0.547, 2.592, 12.306], [3.947, 0.714, 8.06], [2.723, 9.204, 12.223], [9.305, 6.053, 7.582], [10.407, 1.162, 10.259], [6.349, 5.993, 7.537], [1.528, 5.103, 11.97], [4.03, 3.293, 10.617], [7.565, 9.588, 9.031], [6.233, 4.165, 5.6], [0.655, 7.628, 12.176], [6.339, 5.727, 5.93], [6.504, 0.295, 8.805], [4.974, 0.585, 9.269], [1.18, 9.112, 11.761], [2.498, 0.951, 5.915], [7.126, 8.416, 8.012], [6.422, 2.822, 6.468], [9.533, 4.225, 5.706], [9.504, 5.563, 11.983], [5.54, 7.331, 9.84], [3.123, 3.001, 11.946], [4.645, 9.796, 10.182], [5.906, 7.376, 8.242], [1.606, 3.226, 20.364], [8.809, 3.318, 20.506], [6.529, 7.831, 14.656], [8.812, 7.064, 24.206], [7.356, 5.779, 18.271], [1.808, 8.319, 22.622], [1.832, 9.46, 18.808], [1.811, 0.344, 22.816], [3.561, 9.731, 23.105], [5.31, 8.319, 22.624], [6.929, 0.175, 19.363], [0.064, 5.915, 24.629], [3.56, 3.108, 24.577], [8.811, 5.592, 22.82], [0.061, 8.354, 24.578], [5.309, 3.068, 22.62], [7.057, 3.107, 24.576], [7.06, 8.357, 24.581], [3.562, 0.668, 24.63], [7.039, 7.462, 17.173], [3.576, 3.898, 20.851], [1.434, 4.282, 18.721], [3.561, 4.48, 23.105], [0.061, 9.729, 23.108], [5.483, 3.766, 18.756], [3.604, 9.488, 20.932], [0.061, 3.106, 24.574], [7.06, 0.667, 24.635], [1.811, 3.069, 22.62], [5.309, 9.32, 18.876], [0.015, 4.334, 21.06], [3.562, 5.917, 24.632], [4.175, 1.03, 17.309], [8.81, 8.319, 22.624], [5.313, 0.343, 22.816], [0.246, 0.346, 19.137], [7.065, 1.198, 17.586], [5.31, 5.594, 22.817], [6.182, 2.218, 15.18], [7.06, 9.73, 23.11], [10.297, 1.976, 20.172], [1.812, 7.064, 24.204], [5.505, 2.986, 20.574], [8.836, 9.813, 19.097], [7.283, 4.132, 14.847], [8.81, 0.343, 22.821], [5.06, 1.171, 19.916], [5.311, 1.814, 24.204], [7.038, 4.284, 21.025], [8.811, 1.815, 24.205], [5.31, 7.064, 24.206], [7.059, 5.918, 24.63], [2.14, 1.443, 19.519], [3.588, 0.152, 18.96], [7.404, 1.794, 20.42], [0.061, 0.667, 24.631], [1.812, 1.816, 24.203], [0.183, 7.228, 20.114], [5.607, 6.44, 19.295], [1.77, 8.251, 20.491], [7.059, 4.48, 23.105], [0.178, 9.681, 20.982], [0.062, 4.48, 23.104], [6.983, 9.271, 20.941], [8.414, 5.66, 14.575], [8.018, 6.734, 19.89], [9.006, 8.243, 20.48], [1.814, 5.594, 22.814], [5.394, 2.608, 17.062], [3.557, 8.358, 24.575], [8.81, 3.069, 22.622], [5.169, 8.055, 20.442], [3.788, 5.403, 18.676], [3.453, 5.24, 15.119], [7.717, 3.718, 12.429], [8.816, 2.962, 15.562], [10.249, 4.28, 17.207], [5.023, 5.887, 12.25], [8.446, 7.5, 15.507], [3.338, 7.034, 20.199], [5.347, 4.642, 13.99], [4.636, 1.813, 13.776], [8.684, 4.04, 18.641], [5.176, 8.327, 16.154], [4.462, 10.243, 14.034], [8.585, 0.982, 16.079], [10.204, 1.09, 17.383], [3.868, 3.724, 16.463], [9.2, 6.122, 17.223], [6.66, 4.502, 16.644], [4.104, 6.558, 16.814], [2.033, 3.693, 14.203]]}, "structure_after_r2SCAN": {"cell_angstrom": [10.5, 10.5, 30.0], "elements": "Si O O O O O O O O O Si Si O Si O O O O O Si O O Si Si Si O O Si O O O O O Si Si Si Si O O O Si O Si O O Si O Si O O O O O O O Si Si O O Si O Si Si O O Si O O O O O Si Hf Hf O Hf Hf O O O Hf O Hf O O O O O O O O O O O Hf Hf O O O O O O O O O O O Hf O O O Hf O Hf Hf O Hf O O Hf O Hf Hf O O Hf O O Hf O O Hf Hf O Hf O O O Hf O Hf O O Hf Bi Bi O O Bi Bi Bi O O Bi O Bi O Bi O O O O O O", "tags": "01001000000011111010000110011010001111010101011010101011001001100001111011121212221222222221112211222112122112121211121212221112211121211112122111111111111111111111", "positions_angstrom": [[1.001, 0.464, 6.363], [0.842, 9.245, 10.141], [0.733, 9.462, 5.736], [10.414, 1.648, 6.022], [3.618, 7.718, 14.297], [9.079, 9.995, 8.7], [3.467, 5.588, 7.575], [7.79, 6.24, 5.375], [2.524, 7.428, 5.75], [0.857, 7.606, 7.688], [3.625, 1.691, 6.827], [9.263, 5.832, 5.958], [8.73, 1.184, 12.344], [3.904, 8.898, 13.247], [6.172, 1.47, 12.404], [5.118, 4.244, 11.276], [7.081, 6.183, 12.014], [1.061, 4.887, 7.925], [0.394, 10.282, 12.491], [0.24, 6.236, 8.318], [2.949, 3.075, 7.314], [9.174, 3.035, 8.055], [0.988, 7.881, 6.086], [8.06, 5.004, 11.57], [1.722, 3.482, 12.615], [4.939, 6.402, 5.427], [7.831, 2.153, 5.997], [10.273, 1.166, 11.887], [0.3, 6.319, 9.915], [4.55, 7.909, 7.507], [4.739, 2.017, 10.038], [6.599, 3.22, 8.055], [0.977, 0.293, 7.969], [2.572, 4.368, 8.188], [7.507, 2.118, 11.813], [0.083, 10.389, 9.25], [0.409, 6.085, 11.511], [7.235, 9.133, 10.574], [10.41, 6.859, 5.365], [5.184, 8.418, 12.269], [3.802, 6.824, 6.542], [7.713, 2.25, 10.207], [9.294, 2.764, 6.431], [8.061, 4.726, 9.94], [5.089, 1.95, 6.159], [5.662, 8.7, 10.763], [2.984, 4.098, 9.692], [7.906, 3.385, 9.032], [0.424, 2.546, 12.395], [3.947, 0.714, 8.06], [2.698, 9.159, 12.181], [9.305, 6.053, 7.582], [10.444, 1.14, 10.27], [6.349, 5.993, 7.537], [1.537, 5.01, 12.006], [4.004, 3.297, 10.668], [7.565, 9.588, 9.031], [6.233, 4.165, 5.6], [0.661, 7.556, 12.161], [6.339, 5.727, 5.93], [6.504, 0.295, 8.805], [4.982, 0.622, 9.278], [1.155, 9.048, 11.735], [2.498, 0.951, 5.915], [7.126, 8.416, 8.012], [6.422, 2.822, 6.468], [9.533, 4.225, 5.706], [9.534, 5.463, 12.013], [5.525, 7.347, 9.838], [2.958, 2.749, 11.804], [4.653, 9.857, 10.232], [5.906, 7.376, 8.242], [1.444, 3.147, 20.773], [8.646, 3.271, 20.896], [6.256, 7.208, 14.734], [8.65, 6.96, 24.605], [7.262, 5.768, 18.495], [1.646, 8.214, 23.02], [1.66, 9.364, 19.242], [1.65, 0.24, 23.215], [3.399, 9.626, 23.504], [5.149, 8.214, 23.022], [6.741, 0.102, 19.787], [-0.098, 5.81, 25.028], [3.399, 3.004, 24.975], [8.649, 5.488, 23.218], [-0.101, 8.25, 24.977], [5.148, 2.964, 23.019], [6.895, 3.002, 24.974], [6.898, 8.253, 24.98], [3.4, 0.563, 25.029], [6.889, 7.334, 17.256], [3.404, 3.84, 21.242], [1.206, 4.084, 19.065], [3.399, 4.375, 23.504], [-0.101, 9.625, 23.506], [5.134, 3.547, 19.059], [3.46, 9.351, 21.329], [-0.1, 3.002, 24.973], [6.898, 0.563, 25.033], [1.65, 2.965, 23.019], [5.152, 9.211, 19.268], [-0.144, 4.266, 21.455], [3.4, 5.813, 25.031], [3.957, 0.869, 17.724], [8.648, 8.215, 23.022], [5.151, 0.239, 23.214], [0.101, 0.285, 19.603], [6.851, 1.074, 17.968], [5.148, 5.489, 23.215], [5.952, 2.013, 15.454], [6.899, 9.625, 23.508], [10.13, 1.898, 20.641], [1.651, 6.96, 24.602], [5.326, 2.923, 20.936], [8.673, 9.77, 19.522], [7.108, 3.878, 15.218], [8.648, 0.238, 23.219], [4.887, 1.056, 20.386], [5.15, 1.71, 24.602], [6.859, 4.221, 21.401], [8.649, 1.711, 24.604], [5.149, 6.96, 24.604], [6.898, 5.814, 25.028], [1.978, 1.34, 19.971], [3.421, 0.035, 19.416], [7.231, 1.76, 20.764], [-0.1, 0.563, 25.029], [1.65, 1.712, 24.602], [-0.001, 7.127, 20.586], [5.437, 6.318, 19.519], [1.618, 8.121, 20.895], [6.898, 4.376, 23.504], [0.018, 9.589, 21.384], [-0.1, 4.376, 23.503], [6.814, 9.192, 21.345], [8.333, 5.298, 14.752], [7.811, 6.791, 20.106], [8.842, 8.193, 20.883], [1.652, 5.49, 23.212], [5.144, 2.394, 17.351], [3.395, 8.254, 24.974], [8.648, 2.964, 23.02], [5.031, 7.929, 20.795], [3.637, 5.333, 18.914], [3.304, 4.994, 15.291], [7.711, 3.634, 12.429], [8.614, 2.699, 15.95], [10.096, 4.094, 17.555], [5.151, 5.91, 12.649], [8.265, 7.171, 15.556], [3.199, 6.928, 20.544], [5.247, 4.417, 14.27], [4.6, 1.76, 13.777], [8.533, 4.016, 19.015], [5.006, 8.082, 16.178], [4.387, 10.186, 14.074], [8.439, 0.763, 16.566], [10.008, 1.091, 17.876], [3.663, 3.533, 16.673], [9.068, 5.99, 17.401], [6.505, 4.351, 16.982], [3.954, 6.411, 16.976], [2.153, 3.472, 14.142]]}, "run_times": ["melt and quench of 2 cells with the learned potential PET-MAD, 64 runs (164 atoms): 2,056 to 6,137 s each on 4 vCPUs (AMD EPYC, Intel Xeon).", "r²SCAN relaxation, 128 runs (164 atoms): 102 to 1,683 s each on 16 vCPUs (AMD EPYC, Intel Xeon).", "HSE06 single point, 4 runs (164 atoms): 392 to 1,036 s each on 16 vCPUs (AMD EPYC, Intel Xeon)."]}